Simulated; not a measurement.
{"formula": "FeRh4", "space_group": "C2/m", "property": "relaxed structure and formation energy", "method": {"name": "r²SCAN", "program": "dft", "known_error": "On magnetic metals in our tests, it missed measured formation enthalpies by 0.08 eV per atom and volumes by 2% on average. Its competing phases and elements may have used any of our builds. Put on one zero, their energies agreed within 0.13 meV per atom in nine of ten, but about one magnetic run in fifty ended in another state."}, "notes": ["A learned potential took the relaxation's first steps, and DFT finished it. No distortion of lower symmetry was looked for, except any that an order of spins or orbitals brings, so the crystal may be unstable against one.", "The hull is built from a list of measured and predicted phases of these elements, in the same method. Most of those were relaxed by a learned potential and then loosely by DFT, which in a few left the potential's cell as it was.", "In our tests the cohesive energies of 22 transition metals missed by 0.4 eV per atom on average, and a compound carries its elements' errors in proportion.", "The states at the Fermi level are averaged over about 0.1 eV.", "A label such as Rh1 counts that element's sites, in the structure's order.", "The formation energy is relative to ferromagnetic bcc Fe and fcc Rh.", "r²SCAN puts the magnetic metals Cr, Fe and Co too low in energy beside many of their compounds, so one that has been made can seem unstable, most of all where that element is among its competing phases. In our tests, the formation energies of CoSb, Co₂P, Zr₂Co, HfCo₂, FeGe, FeSi and Cr₃Si lay about 0.1 to 0.2 eV per atom above measured ones, but those of Pt's alloys with Cr or Fe (CrPt₃, FePt, FePt₃ and Fe₃Pt) lay about as far below.", "r²SCAN can give a metal moments that are too large, or that the real one lacks, and can choose the wrong order."], "values": {"formation_energy_eV_per_atom": -0.056, "energy_above_hull_meV_per_atom": 42, "cohesive_energy_eV_per_atom": 5.34, "band_gap_eV": 0.0, "states_at_fermi_level_per_eV_per_atom": 1.01, "unenhanced_sommerfeld_coefficient_mJ_per_K2_per_mol_of_atoms": 2.37, "density_g_per_cm3": 11.48, "volume_Å3_per_atom": 13.53, "magnetic_order": "antiferromagnetic", "kind_of_order_is_decided_in_this_method": true, "net_moment_μB_per_formula_unit": 0.0, "dimensions_of_bonding": 3, "is_polar": false, "nearest_neighbours_Å": {"Rh–Rh": 2.62, "Fe–Rh": 2.63}, "neighbours": {"Fe": "10 Rh (4 at 2.63, 4 at 2.67 and 2 at 2.69 Å) and 2 Fe at 2.70 Å [cuboctahedron]", "Rh1": "9 Rh (2 at 2.62, 1 at 2.66 and 6 at 2.70 Å) and 3 Fe (2 at 2.63 and 1 at 2.69 Å) [cuboctahedron]", "Rh2": "10 Rh (2 at 2.65, 1 at 2.66 and 7 at 2.70 Å) and 2 Fe at 2.67 Å [cuboctahedron]"}, "lowest_mixture_of_other_formulas": [{"formula": "FeRh7", "space_group": "Fm-3m", "share_of_atoms": 0.8, "formation_energy_eV_per_atom": -0.065, "structure_is_from": "Alexandria"}, {"formula": "FeRh", "space_group": "Pm-3m", "share_of_atoms": 0.2, "formation_energy_eV_per_atom": -0.235, "structure_is_from": "the Materials Project"}], "energy_above_that_mixture_meV_per_atom": 42}, "structure": {"cell": {"a": 8.847, "b": 2.7, "c": 6.551, "beta": 120.18}, "sites": [["Fe", "2a", 0, 0, 0], ["Rh", "4i", 0.2048, 0, 0.806], ["Rh", "4i", 0.3992, 0, 0.6011]], "relaxed_in": "r²SCAN", "before_relaxation": {"source": "a calculated one from the Alexandria database", "space_group": "C2/m", "cell": {"a": 8.942, "b": 2.711, "c": 6.608, "beta": 120.19}, "sites": [["Fe", "2a", 0, 0, 0], ["Rh", "4i", 0.2048, 0, 0.8061], ["Rh", "4i", 0.4004, 0, 0.6028]]}}, "notes_on_the_results": {"notes": ["Another structure of this formula, one built by analogy with a form of RuRh₄, in space group R-3m, lies 36 meV per atom above the crystal."]}, "run_times": {"relaxation_and_ground_state": ["The learned potential PET-OMat, first guess at the structure, which DFT may not use (5 atoms): 15 s on 4 vCPUs (AMD EPYC).", "r²SCAN single point, 8 runs (5 atoms): from 8 s (144 k-points, spin-polarised) to 23 s (800 k-points, spin-polarised, light settings) on 4 vCPUs, summing to 2.4 min.", "r²SCAN single point, 10 runs (spin-polarised): from 7 s (10 atoms, 378 k-points, light settings) to 73 s (20 atoms, 240 k-points, light settings) on 16 vCPUs (AMD EPYC), summing to 3.0 min.", "r²SCAN relaxation, 4 runs (spin-polarised): from 14 s (5 atoms, 675 k-points, 6 steps) to 25 s (10 atoms, 720 k-points, 4 steps) on 16 vCPUs (AMD EPYC), summing to 76 s.", "r²SCAN single point with band energies (10 atoms, 720 k-points, bands at 442 k-points, spin-polarised): 37 s on 16 vCPUs (AMD EPYC).", "Together these used 89 vCPU-minutes."]}}